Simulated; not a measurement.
{"formula": "LiTlIn2I4", "space_group": "P2/m", "property": "relaxed structure and formation energy", "method": {"name": "r²SCAN+rVV10", "program": "our DFT code"}, "notes": ["A learned potential took the relaxation's first steps, and DFT finished it. No distortion of lower symmetry was looked for, except any that an order of spins or orbitals brings, so the crystal may be unstable against one.", "The values with spin–orbit coupling rest on a further run, with no atom moved. All the others leave it out. In our tests on six compounds, our DFT code and VASP differed by 0.01 eV per atom on average in the coupling's effect on the formation energy.", "The hull is built from a list of measured and predicted phases of these elements, in the same method. Most of those were relaxed by a learned potential and then loosely by DFT, which in a few left the potential's cell as it was.", "Without spin–orbit coupling, which lowers free atoms of Tl, Pb, Bi and Po, the cohesive energy is too high.", "A label such as In1 counts that element's sites, in the structure's order.", "The formation energy is relative to bcc Li, hcp Tl, fcc In and solid I₂.", "Our list of phases has no other structure of this formula, so none was compared.", "Without spin–orbit coupling, the gap in r²SCAN+rVV10 of a halide of Tl or Pb is typically about 10% too narrow.", "With spin–orbit coupling a gap in r²SCAN+rVV10 is usually too narrow, so it needn't be nearer the real one than the gap without."], "structure": {"cell": {"a": 8.257, "b": 4.675, "c": 8.292, "beta": 108.48}, "sites": [["Li", "1a", 0, 0, 0], ["Tl", "1f", 0, 0.5, 0.5], ["In", "1e", 0.5, 0.5, 0], ["In", "1g", 0.5, 0, 0.5], ["I", "2m", 0.2347, 0, 0.7697], ["I", "2n", 0.2245, 0.5, 0.2223]], "relaxed_in": "r²SCAN+rVV10", "before_relaxation": {"source": "a calculated one from the Alexandria database", "space_group": "P2/m", "cell": {"a": 8.365, "b": 4.811, "c": 8.387, "beta": 108.95}, "sites": [["Li", "1a", 0, 0, 0], ["Tl", "1f", 0, 0.5, 0.5], ["In", "1e", 0.5, 0.5, 0], ["In", "1g", 0.5, 0, 0.5], ["I", "2m", 0.2305, 0, 0.7739], ["I", "2n", 0.2276, 0.5, 0.2252]]}}, "values": {"formation_energy_eV_per_atom": -0.712, "energy_above_hull_meV_per_atom": 71, "cohesive_energy_eV_per_atom": 2.6, "band_gap_eV": 1.31, "gap_is_direct": false, "least_direct_gap_eV": 1.46, "density_g_per_cm3": 5.19, "volume_Å3_per_atom": 37.95, "magnetic_order": "none", "formation_energy_with_spin_orbit_eV_per_atom": -0.68, "band_gap_with_spin_orbit_eV": 1.15, "least_direct_gap_with_spin_orbit_eV": 1.29, "dimensions_of_bonding": 3, "is_polar": false, "nearest_neighbours_Å": {"Li–I": 3.12, "In–I": 3.35, "Tl–I": 3.38}, "neighbours": {"Li": "6 I (2 at 3.12 and 4 at 3.18 Å) [LiI₆ octahedron, angles 85 to 95°]", "Tl": "6 I (2 at 3.38 and 4 at 3.39 Å) [TlI₆ octahedron, angles 83 to 97°]", "In1": "6 I (2 at 3.35 and 4 at 3.36 Å) [InI₆ octahedron, angles 83 to 97°]", "In2": "6 I (4 at 3.55 and 2 at 3.59 Å) [InI₆ octahedron, angles 82 to 98°]", "I1": "1 Li at 3.12 Å, 3 In (2 at 3.36 and 1 at 3.59 Å) and 2 Tl at 3.39 Å", "I2": "2 Li at 3.18 Å, 3 In (1 at 3.35 and 2 at 3.55 Å) and 1 Tl at 3.38 Å"}, "lowest_mixture_of_other_formulas": [{"formula": "InI", "space_group": "Cmcm", "share_of_atoms": 0.5, "formation_energy_eV_per_atom": -0.522, "structure_is_from": "the Materials Project"}, {"formula": "LiI", "space_group": "Fm-3m", "share_of_atoms": 0.25, "formation_energy_eV_per_atom": -1.365, "structure_is_from": "the Materials Project"}, {"formula": "TlI", "space_group": "Cmcm", "share_of_atoms": 0.25, "formation_energy_eV_per_atom": -0.724, "structure_is_from": "the Materials Project"}], "energy_above_that_mixture_meV_per_atom": 71}, "notes_on_the_results": {"notes": ["Through its 6 I, Li shares edges with 2 Li, 4 Tl and 6 In, and corners with 6 In. Through its 6 I, Tl shares edges with 4 Li, 2 Tl and 6 In, and corners with 6 In. Through its 6 I, In1 shares edges with 4 Li, 2 Tl and 6 In, and corners with 6 Tl. Through its 6 I, In2 shares edges with 2 Li, 4 Tl and 6 In, and corners with 6 Li.", "No moments survive from a start with parallel spins.", "The band gap is indirect, from Γ to the zone-boundary point k = (0.5, 0.5, −0.5). The least direct gap lies at Γ. Here k is in the reciprocal axes of the conventional cell."], "on_the_method": {"known_error": "On compounds with a large volume per atom in our tests, it missed measured formation enthalpies by 0.06 eV per atom and volumes by 1.7% on average. Its competing phases and elements may have used any of our builds. Put on one zero, their energies agreed within 0.13 meV per atom in nine of ten, but about one magnetic run in fifty ended in another state."}}, "run_times": {"relaxation_and_ground_state": ["The learned potential PET-MAD, first guess at the structure, which DFT may not use (8 atoms): 7 s on 4 vCPUs (AMD EPYC).", "Our DFT code, r²SCAN+rVV10 single point, 2 runs (8 atoms): 7 s (24 k-points) and 17 s (32 k-points, spin-polarised) on 4 vCPUs (Intel Xeon).", "Our DFT code, r²SCAN+rVV10 relaxation (8 atoms, 32 k-points, 5 steps): 14 s on 4 vCPUs (Intel Xeon).", "Our DFT code, r²SCAN+rVV10 relaxation (8 atoms, 120 k-points, 4 steps): 11 s on 16 vCPUs (Intel Xeon).", "Our DFT code, r²SCAN+rVV10 single point with band energies (8 atoms, 32 k-points, bands at 88 k-points): 10 s on 16 vCPUs (Intel Xeon).", "Our DFT code, r²SCAN+rVV10 single point with band energies (8 atoms, 32 k-points, bands at 26 k-points): 17 s on 4 vCPUs (Intel Xeon).", "Our DFT code, r²SCAN+rVV10+SOC single point with band energies, 2 runs (8 atoms, 24 k-points): 8 s (bands at 11 k-points) and 13 s (with a search for the band edges over many further k-points) on 16 vCPUs (Intel Xeon).", "Together these used 15 vCPU-minutes."]}}